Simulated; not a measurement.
{"formula": "Y3InSe", "space_group": "Pnma", "property": "relaxed structure and formation energy", "method": {"name": "r²SCAN+rVV10", "program": "dft", "known_error": "On compounds with a large volume per atom in our tests, it missed measured formation enthalpies by 0.06 eV per atom and volumes by 1.7% on average. Its competing phases and elements may have used any of our builds. Put on one zero, their energies agreed within 0.13 meV per atom in nine of ten, but about one magnetic run in fifty ended in another state."}, "notes": ["A learned potential took the relaxation's first steps, and DFT finished it. No distortion of lower symmetry was looked for, except any that an order of spins or orbitals brings, so the crystal may be unstable against one.", "In our tests the cohesive energies of 22 transition metals missed by 0.4 eV per atom on average, and a compound carries its elements' errors in proportion.", "The states at the Fermi level are averaged over about 0.1 eV.", "A label such as Y1 counts that element's sites, in the structure's order.", "The formation energy is relative to hcp Y (ferromagnetic in r²SCAN+rVV10, unlike the real metal; the moments lower that metal by about 40 meV per Y atom), fcc In and trigonal Se.", "Our list of phases has no other structure of this formula, so none was compared."], "structure": {"cell": {"a": 9.033, "b": 4.008, "c": 15.033}, "sites": [["Y", "4c", 0.0356, 0.25, 0.1181], ["Y", "4c", 0.1578, 0.25, 0.5141], ["Y", "4c", 0.296, 0.25, 0.7818], ["In", "4c", 0.4289, 0.25, 0.173], ["Se", "4c", 0.1578, 0.25, 0.9459]], "relaxed_in": "r²SCAN+rVV10", "before_relaxation": {"source": "a calculated one from the Alexandria database", "space_group": "Pnma", "cell": {"a": 9.118, "b": 4.013, "c": 15.161}, "sites": [["Y", "4c", 0.0362, 0.25, 0.1165], ["Y", "4c", 0.1595, 0.25, 0.5165], ["Y", "4c", 0.293, 0.25, 0.7798], ["In", "4c", 0.4339, 0.25, 0.1736], ["Se", "4c", 0.1602, 0.25, 0.9449]]}}, "values": {"formation_energy_eV_per_atom": -1.108, "energy_above_hull_meV_per_atom": 20, "cohesive_energy_eV_per_atom": 4.78, "band_gap_eV": 0.0, "states_at_fermi_level_per_eV_per_atom": 0.49, "unenhanced_sommerfeld_coefficient_mJ_per_K2_per_mol_of_atoms": 1.15, "density_g_per_cm3": 5.62, "volume_Å3_per_atom": 27.21, "magnetic_order": "antiferromagnetic", "kind_of_order_is_decided_in_this_method": true, "net_moment_μB_per_formula_unit": 0.0, "dimensions_of_bonding": 3, "is_polar": false, "nearest_neighbours_Å": {"Y–Se": 2.76, "Y–In": 3.21}, "neighbours": {"Y1": "3 Se (1 at 2.82 and 2 at 2.83 Å), 2 In at 3.28 and 3.65 Å and 2 Y at 3.52 Å", "Y2": "2 Se at 2.80 Å (91° apart), 3 In (2 at 3.21 and 1 at 3.49 Å) and 2 Y at 3.51 Å", "Y3": "1 Se at 2.76 Å, 4 In (2 at 3.26 and 2 at 3.29 Å) and 2 Y at 3.52 Å", "In": "9 Y at 3.21 to 3.65 Å", "Se": "6 Y at 2.76 to 2.83 Å [SeY₆ octahedron, angles 84 to 94°]"}, "lowest_mixture_of_other_formulas": [{"formula": "Y6InSe4", "space_group": "Cmcm", "share_of_atoms": 0.55, "formation_energy_eV_per_atom": -1.638, "structure_is_from": "Alexandria"}, {"formula": "Y2In", "space_group": "P6_3/mmc", "share_of_atoms": 0.45, "formation_energy_eV_per_atom": -0.504, "structure_is_from": "the Materials Project"}], "energy_above_that_mixture_meV_per_atom": 20}, "notes_on_the_results": {"notes": ["The hull is built from a list of measured and predicted phases of these elements, in the same method. Most of those were relaxed by a learned potential and then loosely by DFT, which in a few left the potential's cell as it was. Unlike the crystal, the competing phases and elements weren't searched for opposed orders of spins that no one atom holds, which could lower some of them.", "Through its 3 Se, Y1 shares edges with 3 Y, and corners with 9 Y (Y–Se–Y 84 to 178°). Through its 2 Se, Y2 shares an edge with 1 Y, and corners with 8 Y (Y–Se–Y 84 to 178°). Through its 1 Se, Y3 shares corners with 5 Y (Y–Se–Y 89 to 176°). That count leaves out In.", "Each spin is spread over several atoms or lies between them. The spin density's absolute value adds up to 1.19 μB per formula unit, and the moments within atomic spheres, without their signs, to 0.37. The state that counts as parallel spins has a net moment of 0.80 μB per formula unit. DFT often gives a metal weak moments that the real one lacks, so this one's may not be real."]}, "run_times": {"relaxation_and_ground_state": ["The learned potential PET-MAD, first guess at the structure, which DFT may not use (20 atoms): 9 s on 4 vCPUs (AMD EPYC).", "r²SCAN+rVV10 single point, 6 runs (20 atoms): from 33 s (72 k-points, light settings) to 2.8 min (72 k-points, spin-polarised, light settings) on 4 vCPUs, summing to 8.3 min.", "r²SCAN+rVV10 single point (20 atoms, 180 k-points, spin-polarised): 5 s on one H100 GPU.", "r²SCAN+rVV10 single point, 4 runs (20 atoms): from 20 s (180 k-points) to 36 s (72 k-points, spin-polarised, light settings) on 16 vCPUs, summing to 1.8 min.", "r²SCAN+rVV10 relaxation, 2 runs (20 atoms, 72 k-points): 24 s (6 steps) and 92 s (spin-polarised, 5 steps) on 16 vCPUs (Intel Xeon).", "r²SCAN+rVV10 single point, 23 runs (spin-polarised): from 62 s (20 atoms, 40 k-points, light settings) to 9.4 min (40 atoms, 20 k-points, light settings) on 4 vCPUs (Intel Xeon), summing to 80 min.", "r²SCAN+rVV10 single point, 4 runs (40 atoms, 96 k-points, spin-polarised): 2.1 to 11 min each on 16 vCPUs (Intel Xeon), summing to 24 min.", "r²SCAN+rVV10 single point (20 atoms, 180 k-points, spin-polarised): 56 min on 4 vCPUs (Intel Xeon).", "r²SCAN+rVV10 relaxation (40 atoms, 96 k-points, spin-polarised, 5 steps): 4.5 min on 16 vCPUs (Intel Xeon).", "r²SCAN+rVV10 single point with band energies (40 atoms, 96 k-points, bands at 98 k-points, spin-polarised): 12 min on 16 vCPUs (Intel Xeon).", "Together these used 21 vCPU-hours and 5 s of an H100."]}}